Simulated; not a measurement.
{"what": "The passage of one Sb atom through graphene with a Stone–Wales defect.", "series": ["Metals through graphene with a Stone–Wales defect (the metal changes)", "Sb through openings in graphene (the opening changes)", "Sb through sheets with a Stone–Wales defect (the sheet changes)"], "method": "Plane-wave PAW DFT in our DFT code, with a smooth cutoff about 390 eV, Gaussian smearing of 0.05 eV, a dipole correction and a search for lower electronic states at each minimum and top. Structures, and every value that names no other method, are from r²SCAN+rVV10 on a shifted 2×2 k-mesh, at its own lattice constant. The values of HSE06+rVV10, rev-vdW-DF2, RPBE are single points at those structures, and not their own minima or saddles. HSE06's rVV10 has our DFT code's own fitted damping. RPBE has no dispersion. Each value under energies includes the change that r²SCAN+rVV10 gave on a shifted 4×4 k-mesh. The periodic cell is neutral, with one guest, and the sheet free-standing, with no substrate, metal film or field. Energies are static, with no zero-point or thermal terms, and with collinear spin and no spin–orbit coupling.", "search": "The learned potential PET-MAD-S 1.6 proposed the structures: it dropped the atom on up to ten spots of each face (or of one, where they're alike) and put it at 16 random places in the sheet, all within 2.5 Å of the defect's middle, and relaxed 10 ways through, of which 1 had its minima relaxed in DFT. The minima and tops given here were then relaxed in r²SCAN+rVV10, with every atom free and the cell fixed, the tops by a climbing elastic band. The atom was also dropped into the widest channel in r²SCAN+rVV10 itself. The path is the lowest over all those hops, which may be joined through copies by symmetry. Hops that looked far lower than the highest weren't climbed. No path was tried on which the atom stays behind in place of one of the sheet's, so a lower route may exist.", "lab_check": "The barriers are unchecked, as we found no measured one for a metal's passage through a known opening. Against related measurements, mostly on supported sheets or bulk crystals, r²SCAN+rVV10 missed two of our marks. Taking a top under the free atom's energy plus 0.3 eV as passable, it gave 4 of 5 reported outcomes (3 of them inferred with DFT's help), but not the only one that was blocked, Au at bilayer silica. For K on graphene it gave a binding 46% (0.46 eV) stronger, and a height just over 7% lower, than those on graphite, against marks of 25% and 7%. It met our marks on 6 bond lengths in graphene's holes (1.2% off on average; 4 are EXAFS fits of N-doped carbon powders) and on adatoms' sites and magnetism (5 of 6 right, but not Co's site).", "known_errors": "The search can miss a lower path or minimum. A second one, with other random starts and twice the effort, moved 5 of 58 random cases' barriers by over 0.1 eV: one down by 0.4 eV (53%), and four up by 8 to 14%. Another learned potential led DFT to a barrier over 0.1 eV lower in 2 of 27 (by 4 to 5%), and to such a deeper minimum in 1 of 28 (by 7% of its binding). Cells about twice as large moved 10 barriers by 0.05 eV on average (1.5% of their mean, but 45% of the smallest), and their binding energies by up to 7%, though the cases that depend most on the k-mesh weren't among them. In 4 cases VASP, on the same structures, differed by up to 0.02 eV in the barrier (at most 8%) and up to 0.13 eV in the binding energy (29% of that one).", "definitions": "A minimum counts if the guest has pulled none of the sheet's atoms from its place and lies within 3.3 Å of the defect's axis, or else only where no other was found. A landing is the lowest such one that an atom dropped from that side relaxed into, which can lie within the sheet, or at which the proposed paths stopped at over 0.5 Å from the middle on that side, if the way from there has the same top. A barrier is the path's top over that landing, so it leaves out the energy to get away again afterwards. The binding energy is the free atom's and the empty sheet's, less that of the deepest minimum that counts, which needn't lie on the path. A height is over the sheet's middle plane, as that lies about the atom. The solid metal is rhombohedral Sb.", "empty_sheet": {"cell": "C72", "unstrained_lattice_constant_A": 2.455, "faces_are_alike": true, "widest_straight_channel_radius_to_the_nuclei_A": 1.5, "buckling_A": 1.22, "cell_moment_muB": {"r²SCAN+rVV10": 0.0, "HSE06+rVV10": 0.0, "rev-vdW-DF2": 0.0, "RPBE": 0.0}, "work_function_of_the_upper_face_eV": 4.31, "about": "This is the lowest form that was found from starts near the plain cut. One whose atoms have hopped to other sites could be lower.", "largest_move_as_the_opening_relaxed_A": 0.65}, "free_atom_moment_muB": {"r²SCAN+rVV10": 3.0, "HSE06+rVV10": 3.0, "rev-vdW-DF2": 3.0, "RPBE": 3.0}, "energies": {"barrier_from_above_eV": {"r²SCAN+rVV10": 6.5, "HSE06+rVV10": 6.73, "rev-vdW-DF2": 6.45, "RPBE": 6.4}, "binding_energy_eV": {"r²SCAN+rVV10": 0.36, "HSE06+rVV10": 0.46, "rev-vdW-DF2": 0.58, "RPBE": -0.07}, "top_over_the_free_atom_eV": {"r²SCAN+rVV10": 6.14, "HSE06+rVV10": 6.27, "rev-vdW-DF2": 5.88, "RPBE": 6.47}, "deepest_minimum_over_the_solid_metal_eV": {"r²SCAN+rVV10": 2.43}, "top_over_the_solid_metal_eV": {"r²SCAN+rVV10": 8.93}, "deepest_minimum_over_an_adatom_on_the_perfect_sheet_eV": {"r²SCAN+rVV10": -0.19, "HSE06+rVV10": -0.27, "rev-vdW-DF2": -0.4, "RPBE": -0.02}, "top_over_an_adatom_on_the_perfect_sheet_eV": {"r²SCAN+rVV10": 6.31, "HSE06+rVV10": 6.46, "rev-vdW-DF2": 6.06, "RPBE": 6.38}}, "agreement": {"barrier_from_above": "The 4 functionals span 0.33 eV (5% of r²SCAN+rVV10's value), and agree on the sign.", "binding_energy": "The 4 functionals span 0.65 eV (181% of r²SCAN+rVV10's value), and differ in sign.", "top_over_the_free_atom": "The 4 functionals span 0.59 eV (10% of r²SCAN+rVV10's value), and agree on the sign."}, "rates": {"about": "log₁₀ of the passages a second of an atom at the upper landing, by Arrhenius's law with an assumed, and not calculated, attempt frequency of 10¹³ per second. It leaves out getting away on the far side, and the atom's leaving by easier ways.", "at_100_C": {"r²SCAN+rVV10": -74.8, "HSE06+rVV10": -77.9, "rev-vdW-DF2": -74.1, "RPBE": -73.4, "spread_in_decades": 4.5}, "at_400_C": {"r²SCAN+rVV10": -35.7, "HSE06+rVV10": -37.4, "rev-vdW-DF2": -35.3, "RPBE": -34.9, "spread_in_decades": 2.5}}, "landing_from_above": {"height_A": 2.42, "nearest_neighbours_A": {"C": [2.27, 2.31]}, "guest_hirshfeld_moment_muB": 0.91, "guest_bader_charge_e": 0.48, "largest_move_of_a_sheet_atom_A": 0.63, "cell_moment_muB": {"r²SCAN+rVV10": 1.0, "HSE06+rVV10": 1.0, "rev-vdW-DF2": 1.0, "RPBE": 1.0}, "work_function_of_the_upper_face_eV": 4.14}, "top_of_the_path": {"height_A": 0.13, "nearest_neighbours_A": {"C": [2.01, 2.04, 2.04, 2.12]}, "guest_hirshfeld_moment_muB": 0.36, "guest_bader_charge_e": 1.67, "sheet_bonds_opened": ["C–C from 1.47 to 2.94 Å", "C–C from 1.45 to 3.24 Å"], "largest_move_of_a_sheet_atom_A": 1.84, "cell_moment_muB": {"r²SCAN+rVV10": 1.0, "HSE06+rVV10": 1.0, "rev-vdW-DF2": 1.0, "RPBE": 1.0}, "work_function_of_the_upper_face_eV": 4.46, "energy_of_bending_the_sheet_alone_eV": 11.02}, "path": {"about": "From above to below, in r²SCAN+rVV10, without the finer mesh. Energies count from the landing from above, and the images' include the smearing's entropy.", "steps": [{"minimum_eV": 0.0, "height_A": 2.42, "nearest_neighbours_A": {"C": [2.27, 2.31]}}, {"hop": "climbed", "top_eV": 6.5, "images_height_A": [2.42, 2.3, 1.65, 0.13, -1.54, -1.79, -2.5, -2.42, -2.43], "images_eV": [0.0, 0.58, 4.3, 6.5, 4.27, 4.05, 0.79, 0.0, 0.0], "images_cell_moment_muB": [1.0, 1.0, 1.0, 1.0, 1.0, 1.0, 1.0, 1.0, 1.0]}, {"minimum_eV": 0.0, "height_A": -2.42, "nearest_neighbours_A": {"C": [2.27, 2.31]}}], "crosses_this_far_from_the_axis_A": 1.2}, "structures": {"about": "Cartesian positions in Å, from r²SCAN+rVV10, of the guest and of 24 of the sheet's atoms about its way.", "cell": [[14.728, 0.0, 0.0], [-7.364, 12.755, 0.0], [0.0, 0.0, 14.0]], "empty": ["C -0.31 -0.54 -0.22", "C 0.31 0.54 0.22", "C -1.68 2.41 0.21", "C -0.36 1.84 0.38", "C -1.77 3.87 0.25", "C 0.36 -1.84 -0.38", "C 1.68 -2.41 -0.21", "C 1.77 0.61 0.38", "C 2.93 -0.25 0.21", "C 0.72 2.67 0.61", "C 1.95 1.96 0.61", "C 0.66 4.04 0.56", "C 2.92 -1.69 0.00", "C 3.17 2.60 0.56", "C -4.24 -0.40 -0.25", "C -4.34 -1.82 -0.37", "C -3.17 -2.60 -0.55", "C -2.93 0.25 -0.21", "C -1.77 -0.61 -0.38", "C -4.18 2.41 0.00", "C -2.92 1.69 0.00", "C -0.66 -4.04 -0.55", "C -1.95 -1.96 -0.61", "C -0.72 -2.67 -0.61"], "landing_from_above": ["Sb -0.28 -0.48 2.70", "C -0.36 -0.63 0.40", "C 0.31 0.54 0.76", "C -1.69 2.42 0.41", "C -0.36 1.86 0.59", "C -1.77 3.87 0.30", "C 0.34 -1.87 0.03", "C 1.68 -2.43 0.10", "C 1.79 0.62 0.59", "C 2.94 -0.26 0.41", "C 0.73 2.69 0.49", "C 1.96 1.98 0.49", "C 0.67 4.05 0.27", "C 2.92 -1.70 0.26", "C 3.17 2.60 0.27", "C -4.24 -0.41 -0.08", "C -4.33 -1.81 -0.33", "C -3.16 -2.57 -0.55", "C -2.95 0.24 0.10", "C -1.79 -0.64 0.03", "C -4.18 2.41 0.16", "C -2.93 1.68 0.26", "C -0.64 -4.02 -0.55", "C -1.94 -1.94 -0.42", "C -0.71 -2.65 -0.42"], "top_of_the_path": ["Sb -1.20 0.30 -0.47", "C 0.21 -1.02 -1.92", "C 0.71 0.17 -1.36", "C -1.89 2.63 0.68", "C -0.68 1.99 0.48", "C -1.88 4.03 0.73", "C 0.62 -2.26 -1.37", "C 1.84 -2.61 -0.75", "C 1.84 0.51 -0.61", "C 3.04 -0.31 -0.50", "C 0.58 2.57 0.32", "C 1.79 1.84 -0.02", "C 0.59 3.98 0.48", "C 3.03 -1.76 -0.57", "C 3.02 2.51 0.16", "C -4.27 -0.27 -0.11", "C -4.23 -1.72 -0.41", "C -3.04 -2.52 -0.71", "C -3.15 0.54 0.11", "C -1.28 -1.00 -2.04", "C -4.36 2.55 0.60", "C -3.15 1.87 0.55", "C -0.62 -4.11 -0.39", "C -1.76 -2.15 -1.34", "C -0.59 -2.93 -1.08"]}, "run_times": ["relaxation with r²SCAN+rVV10 in our DFT code (2 atoms): 4 s on 8 vCPUs (AMD EPYC).", "starting structures, relaxed by the learned potential PET-MAD-S 1.6 (72 atoms): 119 s on 4 vCPUs (AMD EPYC).", "r²SCAN+rVV10 relaxations in our DFT code, with searches for lower electronic states, 11 runs (72 to 73 atoms): 77 to 264 s each on 16 vCPUs (AMD EPYC, Intel Xeon).", "a search for resting places and paths, by the learned potential PET-MAD-S 1.6 (73 atoms): 1,458 s on 8 vCPUs (Intel Xeon).", "r²SCAN+rVV10 climbing elastic band in our DFT code, with a search for lower electronic states at its top (73 atoms): 2,011 s on 16 vCPUs (Intel Xeon).", "single points in our DFT code, with searches for lower electronic states, by r²SCAN+rVV10, rev-vdW-DF2, RPBE, 4 runs (1 to 73 atoms): 74 to 252 s each on 16 vCPUs (AMD EPYC).", "HSE06+rVV10 single point in our DFT code, started from r²SCAN+rVV10's, with searches for lower electronic states, 4 runs (1 to 73 atoms): 17 to 31 s each on one H200.", "single points in our DFT code, with searches for lower electronic states, by r²SCAN+rVV10 (72 atoms): 95 s on 16 vCPUs (AMD EPYC).", "r²SCAN+rVV10 relaxation of the solid metal in our DFT code (2 atoms): 18 s on 8 vCPUs (Intel Xeon)."]}